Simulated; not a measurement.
{"formula": "SrLaPt", "space_group": "P4/mmm", "property": "optical response and colour of a metal", "method": {"name": "r²SCAN", "program": "dft", "known_error": "In our tests on 21 metals, its reflectance near 633 nm missed the measured one by 4 percentage points in the median, but by 19 to 28 in copper, TiN and AuAl₂, and in an earlier test by 38 in VN."}, "notes": ["The spectrum is that of independent particles, without local fields or spin–orbit coupling. The free electrons' damping isn't calculated, but taken as 0.1 eV. The transitions between bands are smeared by 0.1 eV, and their lifetimes, which would smooth peaks and dips, are left out.", "A reflectance is a flat surface's at normal incidence, and the colour is that of its mirror reflection in daylight. They and ε are means over polarisations. The film is free-standing and has that mean ε, and the sunlight is AM1.5G. The sphere is far smaller than the wavelength, and a value for a range is a mean over photon energy. The dip is the lowest clear local minimum from 390 to 750 nm, and its place is only rough.", "r²SCAN misplaces the f levels of La, so the transitions from or to them are unreliable.", "The lowest plasmon is taken as the first energy at which ε₁ rises through zero with an ε₂ under 2, or under 5 if that zero is sharp. The strongest peak of energy loss can lie far higher. Over 8 eV ε₁ often grazes zero, so the plasmon can be many eV wide, and another zero could have counted. Its energy hasn't been tested against measurement."], "values": {"unscreened_plasma_energy_of_free_electrons_eV": 3.47, "least_unscreened_plasma_energy_over_polarisations_eV": 2.9, "polarisation_of_plasmon_and_onset": "across c", "lowest_plasmon_eV": 10.7, "interband_onset_eV": null, "reflectance_percent": {"450 nm": 31, "550 nm": 64, "633 nm": 61, "650 nm": 60}, "permittivity_at_633_nm": {"ε1": -7.2, "ε2": 15}, "dip_in_reflectance": {"wavelength_nm": 430, "reflectance_percent": 29}, "interband_ε2": {"0.5 eV": 14, "0.75 eV": 28, "1 eV": 23, "1.25 eV": 29, "1.5 eV": 21, "2 eV": 14, "3 eV": 6.3, "5 eV": 5.1}, "plasmonic_quality_−ε1/ε2_at_633_nm": 0.47, "colour_CIELAB": {"L*": 82, "a*": -8, "b*": 29, "C*": 30}, "sunlight_absorbed_by_an_opaque_piece_percent": 45, "daylight_through_a_10_nm_film_percent": 43, "width_of_hyperbolic_range_eV": 0.0, "absorption_of_a_small_sphere_in_water_um2_per_um3": {"400 to 700 nm": 32, "700 to 1350 nm": 6.2}, "mean_interband_ε2_from_800_to_2500_nm": 24}, "structure": {"cell": {"a": 4.16, "c": 6.19}, "sites": [["Sr", "1a", 0, 0, 0], ["La", "1d", 0.5, 0.5, 0.5], ["Pt", "1b", 0, 0, 0.5]], "relaxed_in": "r²SCAN", "starting_structure": "a calculated one from the Alexandria database"}, "ground_state": {"method": "r²SCAN", "program": "dft", "energy_above_hull_meV_per_atom": 14, "magnetic_order": "none"}, "notes_on_the_results": {"notes": ["The free electrons' plasma energy is 3.47 eV (3.7 across c and 2.9 along c). The plasmon is given for light polarised across c, where the crystal conducts best. That polarisation's ε₁ first rises through zero at 0.62 eV, but with an ε₂ of 21 that is too damped to count as a plasmon. The lowest zero that is sharp, or has little loss, is the plasmon at 10.70 eV. By axis, the lowest plasmons are: none under 8 eV (a zero at 0.62 eV is too damped) across c and 5.35 eV (a zero at 0.58 eV is too damped) along c.", "Up to 8 eV, the mean ε₂ of the transitions between bands has local peaks of 30 at 0.8 eV, 30 at 1.3 eV, 8.9 at 3.3 eV and 6.1 at 4.8 eV. For light polarised across c, the ε₂ of the transitions between bands is already over 1 at 0.3 eV, the lowest energy that is looked at, so no onset is given. A clear window, in which it stays under 1 just above the plasmon, is looked for only where the plasmon lies under 5 eV.", "Between 0.5 and 5 eV, a small sphere of it in water absorbs with its most prominent peak at 2.49 eV, where its cross-section for each volume is 58 μm² per μm³ and ε is −3.4 + 3.3i for the polarisation that absorbs most. By 5 eV that cross-section has risen further, to 93. The sphere's plasmon needs ε₁ near −3.5 and a small ε₂.", "From 6.74 eV to 8 eV, the highest that is looked at, ε₁ is negative for one polarisation and positive for another, and that is the widest of several such stretches. But to count as hyperbolic it has to be larger in size than ε₂ in both, and no such range is 0.05 eV wide. Within that stretch it comes nearest at 6.97 eV, where ε is −0.99 + 1.6i across c and 1.1 + 1.8i along c."]}, "run_times": {"this_property": ["r²SCAN single point with independent-particle optics (3 atoms, 576 k-points, 72 bands, k·p interpolation between the k-points): 31 s on 4 vCPUs (Intel Xeon)."]}}